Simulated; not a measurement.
{"formula": "MgCo", "space_group": "Fd-3m", "property": "relaxed structure and formation energy", "method": {"name": "r²SCAN", "program": "dft", "known_error": "On magnetic metals in our tests, it missed measured formation enthalpies by 0.08 eV per atom and volumes by 2% on average. Its competing phases and elements may have used one too. Put on one zero, their energies agreed within 0.13 meV per atom in nine of ten, but about one magnetic run in fifty ended in another state."}, "notes": ["A learned potential took the relaxation's first steps, and DFT finished it. No distortion of lower symmetry was looked for, except any that an order of spins or orbitals brings, so the crystal may be unstable against one.", "The hull is built from a list of measured and predicted phases of these elements, in the same method. Most of those were relaxed by a learned potential and then loosely by DFT, which in a few left the potential's cell as it was.", "In our tests the cohesive energies of 22 transition metals missed by 0.4 eV per atom on average, and a compound carries its elements' errors in proportion.", "The states at the Fermi level are averaged over about 0.1 eV.", "A label such as Co1 counts that element's sites, in the structure's order.", "The formation energy is relative to hcp Mg and ferromagnetic fcc Co (lower in r²SCAN than its usual form).", "Our list of phases has no other structure of this formula, so none was compared.", "r²SCAN puts the magnetic metals Cr, Fe and Co too low in energy beside many of their compounds, so one that has been made can seem unstable, most of all where that element is among its competing phases. In our tests, the formation energies of CoSb, Co₂P, Zr₂Co, HfCo₂, FeGe, FeSi and Cr₃Si lay about 0.1 to 0.2 eV per atom above measured ones, but those of Pt's alloys with Cr or Fe (CrPt₃, FePt, FePt₃ and Fe₃Pt) lay about as far below.", "r²SCAN can give a metal moments that are too large, or that the real one lacks, and can choose the wrong order."], "values": {"formation_energy_eV_per_atom": 0.042, "energy_above_hull_meV_per_atom": 42, "cohesive_energy_eV_per_atom": 3.18, "band_gap_eV": 0.0, "states_at_fermi_level_per_eV_per_atom": 0.75, "unenhanced_sommerfeld_coefficient_mJ_per_K2_per_mol_of_atoms": 1.76, "density_g_per_cm3": 4.54, "volume_Å3_per_atom": 15.24, "magnetic_order": "ferromagnetic", "kind_of_order_is_decided_in_this_method": true, "net_moment_μB_per_formula_unit": 1.6, "dimensions_of_bonding": 3, "is_polar": false, "nearest_neighbours_Å": {"Co–Co": 2.42, "Mg–Co": 2.8}, "neighbours": {"Mg": "6 Co (2 at 2.80, 2 at 2.82 and 2 at 2.83 Å) and 8 Mg (4 at 2.95 and 4 at 3.20 Å)", "Co1": "6 Co at 2.42 Å and 6 Mg at 2.83 Å [icosahedron]", "Co2": "6 Co (3 at 2.42 and 3 at 2.46 Å) and 6 Mg (3 at 2.80 and 3 at 2.82 Å) [icosahedron]"}, "lowest_mixture_of_other_formulas": [{"formula": "Co", "share_of_atoms": 0.5}, {"formula": "Mg", "share_of_atoms": 0.5}], "energy_above_that_mixture_meV_per_atom": 42}, "measured": ["Measured: volume 15.57 Å³/atom (diffraction)."], "structure": {"origin_choice": 2, "cell": {"a": 11.351}, "sites": [["Mg", "48f", 0.4256, 0.125, 0.125], ["Co", "16c", 0, 0, 0], ["Co", "32e", 0.2016, 0.2016, 0.2016]], "relaxed_in": "r²SCAN", "before_relaxation": {"source": "a calculated one from the Materials Project", "space_group": "Fd-3m", "origin_choice": 2, "cell": {"a": 11.354}, "sites": [["Mg", "48f", 0.4237, 0.125, 0.125], ["Co", "16c", 0, 0, 0], ["Co", "32e", 0.2025, 0.2025, 0.2025]]}}, "notes_on_the_results": {"notes": ["The relaxed crystal is itself among the listed phases, one from the Materials Project, and the Materials Project or the COD lists a sample in its space group."]}, "run_times": {"relaxation_and_ground_state": ["r²SCAN single point, 2 runs (24 atoms): 23 s (5×5×5 k-mesh, light settings) and 30 s (3×3×3 k-mesh, spin-polarised) on 4 vCPUs (Intel Xeon).", "r²SCAN single point, 12 runs (spin-polarised): from 10 s (24 atoms, 5×5×5 k-mesh, light settings) to 58 s (48 atoms, 64 k-points, light settings) on 16 vCPUs, summing to 5.7 min.", "r²SCAN relaxation, 2 runs (24 atoms, 5×5×5 k-mesh, spin-polarised, 6 steps): 18 to 47 s each on 16 vCPUs (AMD EPYC).", "r²SCAN single point with band energies (24 atoms, 6×6×6 k-mesh, bands at 29 k-points, spin-polarised): 23 s on 16 vCPUs (AMD EPYC).", "Together these used 2.0 vCPU-hours."]}}